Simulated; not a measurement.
{"conductor": "RuSi (CsCl type)", "space_group": "Pm-3m (221)", "shape": "a free-standing wire along [100]", "atoms_in_the_bare_cut's_repeat": "Ru2Si2", "nominal_diameter_nm_at_r²SCAN's_lattice": 0.47, "series": ["The wires of RuSi (CsCl type) along [100]"], "about": "The ballistic conductance counts the channels that are open along the current, with the atoms at rest. It's the most that this perfect periodic structure could pass, with ideal contacts, and isn't a resistivity: a real line conducts far less once it's longer than a mean free path, and roughness can scatter its surface's states most.", "method": "Plane-wave PAW DFT in VASP, in r²SCAN, PBEsol, RPBE and PBEsol+SOC, at 450 eV, with the datasets Si and Ru_pv, about 11 Å of vacuum and no dipole correction. The structure is r²SCAN's, and in PBEsol and RPBE it's scaled evenly to that method's own bulk volume, without being relaxed again. PBEsol+SOC adds spin–orbit coupling to PBEsol's converged potential, without further self-consistency. The self-consistent run, which gives the work function, has a Gaussian smearing of 0.06 eV, and k-points that span 60 Å or more. In its fixed potential we took the bands and their slopes at 102 k-points in r²SCAN, on a mesh that is 9 times as fine near the Fermi level. Our own script then continued each level linearly across its cell of that mesh, found the chemical potential at 300 K, and averaged the number of open channels over the electrons' energies. The bulk's values are calculated likewise, along the same direction. The nominal diameter and cross-section are those of a cylinder that holds the conductor's atoms at the bulk's mean volume for an atom. The excess energy is at 0 K, over as much of the bulk crystal as its atoms make. 1 fΩ m² is 10⁻¹⁵ Ω m², and one quantum is 77.5 µS.", "structure_found_by": "Of the round cuts of about this diameter through the crystal, we took the one that breaks the fewest bonds for its girth and keeps near the formula, by a count of bonds and not by DFT. It keeps r²SCAN's bulk lattice along its axis, in the shortest repeat. PBEsol relaxed all its atoms, both as cut and from a shaken start with no symmetry. The shaken one ended no lower, to within 4 meV, so r²SCAN then relaxed the other. Longer repeats and other packings weren't searched, so it needn't be the lowest form, and a real wire might reconstruct or break up. r²SCAN's relaxation has 0.1 eV of smearing, and k-points that span 80 Å or more. With those it also tried a start with parallel moments and one with mixed signs. No moment of 0.1 μB stayed that lowers the cell by 3 meV, so the final runs start with no spin. r²SCAN was also searched again with its final run's settings, from parallel and mixed moments, and the lowest settled state is taken if it's over 3 meV lower, in that method alone and with no further relaxation.", "tests": "Our sums gave free electrons' exact conductance within 1% in one, two and three dimensions, but they can miscount at a node or a small gap, usually upwards, unless the mesh there is very fine. Several metals' bulk conductances are within about 1% of those that a second code, our DFT code, gave by another method, and CoSi's and CuAl2's within 3%. A finer mesh moved most tested bulks' by at most about 1%. In six wires, of Cu, Ru, Mo, NiAl, CoSi and NbAs, a cutoff of 600 eV, 5 Å more vacuum or denser k-points in the self-consistent run moved r²SCAN's conductance by at most 1.3%, its excess energy by 0.2% and its work function by 0.09 eV (2%). Two other settings matter more. ", "lab_check": "The conductance hasn't been checked against measurements. The work functions missed our check, on 24 clean faces of ten elements, in films of 1.5 nm or more, against Derry, Kern and Worth's recommended values (as arXiv:1902.07811 quotes them). On average r²SCAN's were 0.28 eV (5.9%) off, PBEsol's 0.20 eV (4.2%) and RPBE's 0.41 eV (8.7%), mostly too low, where our mark was 5%. Their changes between faces were 38 to 43% off, against a mark of 35%, though about 89% had the right sign.", "results": {"r²SCAN": {"ballistic_conductance_along": {"[100]": {"in_quanta_of_2e2_over_h": 2.37, "per_area_of_the_cross_section_per_fOhm_m2": 1.08, "the_bulk's_per_fOhm_m2": 0.433, "over_the_bulk's": 2.49, "quanta_with_the_chemical_potential_shifted_by_eV": {"-0.2": 2.93, "-0.1": 2.26, "+0.1": 2.97, "+0.2": 3.34}, "conductivity_over_the_bulk's_if_all_states_had_one_lifetime": 1.36}}, "density_of_states_at_the_chemical_potential_per_eV_and_atom_of_the_conductor": 0.691, "the_bulk's_density_of_states": 0.118, "work_function_eV": 3.96, "excess_energy_eV_per_atom": 1.747, "excess_energy_per_nominal_surface_J_m2": 2.63}, "PBEsol": {"lengths_scaled_by": 0.9982, "ballistic_conductance_along": {"[100]": {"in_quanta_of_2e2_over_h": 3.5, "per_area_of_the_cross_section_per_fOhm_m2": 1.6, "the_bulk's_per_fOhm_m2": 0.455, "over_the_bulk's": 3.52, "quanta_with_the_chemical_potential_shifted_by_eV": {"-0.2": 3.55, "-0.1": 3.23, "+0.1": 3.08, "+0.2": 3.76}, "conductivity_over_the_bulk's_if_all_states_had_one_lifetime": 1.5}}, "density_of_states_at_the_chemical_potential_per_eV_and_atom_of_the_conductor": 1.15, "the_bulk's_density_of_states": 0.129, "work_function_eV": 4.16, "excess_energy_eV_per_atom": 1.898, "excess_energy_per_nominal_surface_J_m2": 2.86}, "RPBE": {"lengths_scaled_by": 1.011, "ballistic_conductance_along": {"[100]": {"in_quanta_of_2e2_over_h": 3.36, "per_area_of_the_cross_section_per_fOhm_m2": 1.5, "the_bulk's_per_fOhm_m2": 0.444, "over_the_bulk's": 3.38, "quanta_with_the_chemical_potential_shifted_by_eV": {"-0.2": 2.63, "-0.1": 3.01, "+0.1": 3.04, "+0.2": 3.88}, "conductivity_over_the_bulk's_if_all_states_had_one_lifetime": 1.34}}, "density_of_states_at_the_chemical_potential_per_eV_and_atom_of_the_conductor": 1.28, "the_bulk's_density_of_states": 0.135, "work_function_eV": 3.99, "excess_energy_eV_per_atom": 1.517, "excess_energy_per_nominal_surface_J_m2": 2.23}, "PBEsol+SOC": {"lengths_scaled_by": 0.9982, "ballistic_conductance_along": {"[100]": {"in_quanta_of_2e2_over_h": 3.43, "per_area_of_the_cross_section_per_fOhm_m2": 1.57, "the_bulk's_per_fOhm_m2": 0.439, "over_the_bulk's": 3.58, "quanta_with_the_chemical_potential_shifted_by_eV": {"-0.2": 2.96, "-0.1": 3.04, "+0.1": 3.06, "+0.2": 3.66}, "conductivity_over_the_bulk's_if_all_states_had_one_lifetime": 1.44}}, "density_of_states_at_the_chemical_potential_per_eV_and_atom_of_the_conductor": 1.13, "the_bulk's_density_of_states": 0.129}}, "agreement_on_the_conductance_per_area": {"[100]": {"range_across_methods_as_percent_of_their_mean": 36, "it_is": "above the bulk's in every method"}}, "inside_the_wire": {"about": "In r²SCAN. The shares of the conductance along [100] weigh each state by its projections on the atoms' spheres, which favour d orbitals.", "a_bond_joins_atoms_of_the_ideal_cut_within_A": 3.03, "percent_of_the_bulk's_bonds_lost": 50, "mean_change_in_a_bond's_length_percent": -5.0, "widest_distance_across_between_nuclei_A": 2.7, "percent_of_atoms_that_lost_a_bond": 100, "percent_of_the_conductance_on_those": 100}, "structure_in_r²SCAN": {"repeat_A": [[2.9158, 0.0, 0.0]], "currents'_directions": {"[100]": [1.0, 0.0, 0.0]}, "atoms_A": [["Ru", 0.0, 3.475, 4.656], ["Si", 1.458, 4.745, 6.019], ["Si", 1.458, 2.205, 6.019], ["Ru", 0.0, 3.475, 7.382]]}, "run_times": ["r²SCAN relaxation of a bulk crystal, in VASP, 2 runs (2 atoms): 12 to 34 s each on 16 vCPUs (AMD EPYC).", "r²SCAN bands of a bulk crystal, in VASP (2 atoms): 191 s on 16 vCPUs (AMD EPYC).", "PBEsol relaxation of a bulk crystal, in VASP, 2 runs (2 atoms): 7 to 14 s each on 16 vCPUs (Intel Xeon).", "PBEsol bands of a bulk crystal, in VASP (2 atoms): 105 s on 16 vCPUs (Intel Xeon).", "RPBE relaxation of a bulk crystal, in VASP, 2 runs (2 atoms): 9 to 11 s each on 16 vCPUs (AMD EPYC).", "RPBE bands of a bulk crystal, in VASP (2 atoms): 84 s on 16 vCPUs (Intel Xeon).", "PBEsol bands with spin–orbit coupling of a bulk crystal, in VASP (2 atoms): 659 s on 16 vCPUs (AMD EPYC).", "PBEsol relaxation of a wire, in VASP, 2 runs (4 atoms): 29 to 32 s each on 16 vCPUs (AMD EPYC).", "r²SCAN relaxation of a wire, in VASP (4 atoms): 65 s on 16 vCPUs (AMD EPYC).", "r²SCAN single point of a wire, in VASP, 4 runs (4 atoms): 114 to 180 s each on 16 vCPUs (AMD EPYC, Intel Xeon).", "r²SCAN bands of a wire, in VASP (4 atoms): 250 s on 16 vCPUs (AMD EPYC).", "r²SCAN single point of a bulk crystal, in VASP (2 atoms): 83 s on 16 vCPUs (AMD EPYC).", "PBEsol bands of a wire, in VASP (4 atoms): 89 s on 16 vCPUs (AMD EPYC).", "PBEsol single point of a bulk crystal, in VASP (2 atoms): 15 s on 16 vCPUs (AMD EPYC).", "RPBE bands of a wire, in VASP (4 atoms): 120 s on 16 vCPUs (AMD EPYC).", "RPBE single point of a bulk crystal, in VASP (2 atoms): 18 s on 16 vCPUs (AMD EPYC).", "PBEsol bands with spin–orbit coupling of a wire, in VASP (4 atoms): 310 s on 16 vCPUs (AMD EPYC)."]}